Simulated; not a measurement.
{"formula": "Rb2Li2GeO4", "space_group": "P-1", "property": "surface energy and band edges", "of": {"face": "(0 1 0)", "termination": "Li, with Rb at 0.19 Å, O at 1.80 Å and O at 2.19 Å beneath it as cut"}, "method": {"name": "r²SCAN on a slab, with HSE06 for the band edges that are marked so", "program": "dft", "known_error": "In our tests on ten faces, ionisation energies were on average 0.4 eV off in HSE06 and 0.8 in r²SCAN, and up to 1.1 and 1.7 too low (MgO), and seven faces' affinities 0.3 and 0.4 eV off on average, and up to 0.9 and 1.2; the surface energy is untested."}, "notes": ["The cut isn't flat, but goes round some atoms.", "The cut breaks 25.3 Rb–O (2.81 to 3.29 Å) and 12.7 Li–O (1.86 to 2.17 Å) bonds per nm², for the two new faces together.", "The slab is bare and stoichiometric. A learned potential (PET-OMat) chose its cut and starting positions, from which r²SCAN relaxed it, with its middle held. A reconstruction may have been missed.", "The remaining notes are on the crystal's structure and ground state.", "The gap in r²SCAN is typically 20 to 30% too narrow, by our tests."], "caution": "Some of these results are doubtful; see the notes after them.", "structure": {"cell": {"a": 5.596, "b": 5.727, "c": 8.802, "alpha": 83.55, "beta": 74.19, "gamma": 85.35}, "sites": [["Rb", "2i", 0.0275, 0.1505, 0.2695], ["Rb", "2i", 0.2867, 0.7236, 0.0217], ["Li", "2i", 0.195, 0.5898, 0.4203], ["Li", "2i", 0.4273, 0.1836, 0.4392], ["Ge", "2i", 0.3556, 0.3148, 0.7235], ["O", "2i", 0.1327, 0.3595, 0.6103], ["O", "2i", 0.2285, 0.2015, 0.9179], ["O", "2i", 0.401, 0.8673, 0.3916], ["O", "2i", 0.4874, 0.4284, 0.2779]], "relaxed_in": "r²SCAN", "starting_structure": "a calculated one from the Materials Project", "slab": {"atoms": 54, "thickness_A": 17.0, "surface_cell": {"a": 5.6, "b": 8.8, "gamma": 105.8}}}, "values": {"surface_energy_J_per_m2": 0.57, "ionisation_energy_eV": 3.01, "electron_affinity_eV": -1.26, "ionisation_energy_hse06_eV": 3.8, "electron_affinity_hse06_eV": -1.49, "tensile_surface_stress_averaged_over_directions_N_per_m": 0.1, "outer_atoms_move_out_from_slab_middle_A": {"Li": -2.34}}, "ground_state": {"method": "r²SCAN", "program": "dft", "energy_above_hull_meV_per_atom": 0, "magnetic_order": "none"}, "notes_on_the_results": {"notes": ["Relaxing forms new Li–O bonds of 1.77 Å in place of severed ones.", "It moves Li atoms by up to 2.6 Å, so the values are of a face that has rearranged, and may no longer end as it was cut.", "The slab's lowest empty level lies 1.5 eV below the crystal's conduction band. It isn't counted as a state of the face, since it is bound by under 0.7 eV, if at all, and so probably spreads into the vacuum.", "Another cut of this face gives 0.5 J/m²."]}, "run_times": {"this_property": ["The learned potential PET-OMat, first guess at the structure, which DFT may not use (18 atoms): 8 s on 4 vCPUs (AMD EPYC).", "The learned potential PET-OMat, screening and relaxations of candidate slabs, 3 runs (at most 128 atoms): from 74 s (1 face) to 10 min (16 faces) on 16 vCPUs, summing to 13 min.", "r²SCAN relaxation in a fixed cell, 8 runs (cell with vacuum): from 16 s (54 atoms, 6 k-points, 5 steps) to 62 s (54 atoms, 6 k-points, 7 steps) on 16 vCPUs, summing to 4.0 min.", "r²SCAN single point, 11 runs (cell with vacuum): from 12 s to 48 s (both of those: 54 atoms, 12 k-points) on 16 vCPUs, summing to 4.5 min.", "r²SCAN single point, 4 runs: from 19 s (18 atoms, 48 k-points) to 43 s (36 atoms, 6 k-points, cell with vacuum) on 4 vCPUs (Intel Xeon), summing to 1.8 min.", "r²SCAN single point with band energies, 4 runs (54 atoms, cell with vacuum): from 28 s (12 k-points, bands at 29 k-points) to 55 s (16 k-points, bands at 38 k-points) on 16 vCPUs, summing to 3.1 min.", "r²SCAN single point with band energies, 2 runs (18 atoms, bands at 1 k-point): 11 s (24 k-points) and 13 s (32 k-points) on 4 vCPUs (Intel Xeon).", "HSE06 single point with band energies (18 atoms, 24 k-points, bands at 1 k-point): 17 s on 16 vCPUs (Intel Xeon).", "HSE06 single point, 4 runs (36 atoms, cell with vacuum): from 54 s to 2.5 min (both of those: 6 k-points) on 16 vCPUs (Intel Xeon), summing to 5.9 min.", "Together these used 8.4 vCPU-hours.", "These runs were for 4 cuts of its faces together."]}}